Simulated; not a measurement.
{"formula": "Sr2Ca3Ga4", "space_group": "P2_1/c", "property": "orbital make-up of the electronic states", "method": {"name": "r²SCAN, with Löwdin's projections of the states", "program": "our DFT code", "known_error": "In our tests on 61 crystals, our DFT code and VASP agreed within 0.05 eV on a centre and 1 point on a share nine times in ten, but another choice of orbitals often changes a share by 10 to 60% of itself, and typically moves a centre by 0.1 eV, or by 0.3 for an early metal's d and 0.7 for a metal's p."}, "notes": ["Our DFT code projects the states on free atoms' orbitals, made orthogonal by Löwdin's method, and our own script averages over energy, so counts and shares are approximate.", "A shell's centre is the mean energy of the middle 80% of its filled states, over all its element's atoms, and its marks are the means around their 10% and 90% points. Its count includes its share of the bonds, so a formally empty shell has one too.", "Energies are from the Fermi level, and states are counted down to −17 eV. A shell may have gaps between its marks, so its centre is a mean and needn't be a level. Weight in a distant band can pull a mark far out, and the centre too.", "Densities of states are of both spins, and are converged to about 5%, except beside narrow peaks and in dips. Those at the Fermi level are averaged over about 0.1 eV, so beside a steep edge they take in its tail.", "The rest of the states lies in shells that aren't named, such as most elements' outer s, or in no orbital, as between the atoms. Most metals' empty p shells aren't projected on, so their neighbours' counts and shares take in part of that weight.", "The empty d shells of Sr and Ca are projected on for the shares, and not for the counts.", "The d shells of Sr and Ca are wide enough to take in part of the neighbours' states, so their weight at the Fermi level can be too high."], "values": {"filled_shells": {"Ga 4s": {"electrons_per_atom": 1.5, "centre_eV": -5.86, "lower_mark_eV": -7.3, "upper_mark_eV": -3.2}, "Ga 4p": {"electrons_per_atom": 3.0, "centre_eV": -1.29, "lower_mark_eV": -3.9, "upper_mark_eV": -0.3}}, "states_at_the_fermi_level_per_eV_per_atom": 0.69, "mean_states_per_eV_per_atom_in_ranges_from_the_fermi_level": {"−1.5 to 0 eV": 0.7, "−0.3 to 0 eV": 0.65, "0 to 0.3 eV": 0.68, "0 to 1.5 eV": 0.53}, "shares_at_the_fermi_level_percent": {"Ga 4p": 52, "Ca 3d": 21, "Sr 4d": 20, "Ga 4s": 1, "the rest": 6}, "states_at_the_fermi_level_per_eV_per_atom_of_its_element": {"Sr 4d": 0.62, "Ca 3d": 0.43, "Ga 4s": 0.01, "Ga 4p": 0.81}}, "structure": {"cell": {"a": 8.238, "b": 8.265, "c": 8.298, "beta": 105.68}, "sites": [["Sr", "4e", 0.2979, 0.178, 0.3979], ["Ca", "2a", 0, 0, 0], ["Ca", "4e", 0.2559, 0.6844, 0.2493], ["Ga", "4e", -0.0004, 0.106, 0.6031], ["Ga", "4e", 0.4137, 0.5261, 0.5993]], "relaxed_in": "r²SCAN", "starting_structure": "a calculated one from the Alexandria database"}, "ground_state": {"method": "r²SCAN", "program": "our DFT code", "energy_above_hull_meV_per_atom": 34, "magnetic_order": "none"}, "notes_on_the_results": {"notes": ["Within 1.5 eV of the Fermi level the density of states, per eV and atom and averaged over about 0.1 eV, is highest (1.06) at the upper end of that range. Within 1.5 eV of the Fermi level it is lowest (0.055) at +1.20 eV."]}, "run_times": {"this_property": ["Our DFT code, r²SCAN single point with density of states, 2 runs (18 atoms, 5×5×5 k-mesh, 648-point k-mesh for the density of states): 1.9 to 2.4 min each on 16 vCPUs (AMD EPYC).", "Of these, the runs added for the analysis of the shells (methods run: r²SCAN) used 30 vCPU-minutes.", "Of these, the runs added for the analysis of the Fermi level (methods run: r²SCAN) used 38 vCPU-minutes.", "A calculation may also rest on runs that weren't added for it."]}}